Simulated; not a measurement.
{"formula": "Sr(OH)2·H2O", "space_group": "Pmc2_1", "property": "spin–orbit splittings at the band edges", "method": {"name": "r²SCAN with spin–orbit coupling", "program": "dft", "known_error": "In our tests on 11 semiconductors with no atom heavier than tellurium, r²SCAN's split-off energies were typically 5% under the measured ones (in Carrier and Wei, arXiv:cond-mat/0403409), while its gaps are usually too narrow, and its spin splittings have had only one test against measurement (Sakano et al., arXiv:1205.3005)."}, "notes": ["The bands, and so the gap, were made self-consistent with spin–orbit coupling, with no atom moved.", "Coordinates of k are in the reciprocal axes of the conventional cell.", "The remaining notes are on the crystal's structure and ground state.", "The gap in r²SCAN+rVV10 is typically 20 to 30% too narrow, by our tests."], "caution": "The crystal's structure or ground state is in some doubt; see the notes after the results.", "structure": {"cell": {"a": 3.646, "b": 6.117, "c": 6.578}, "sites": [["Sr", "2a", 0, 0.1317, 0], ["O", "2a", 0, 0.2837, 0.3767], ["O", "2b", 0.5, 0.0632, 0.7162], ["O", "2b", 0.5, 0.4425, 0.011], ["H", "2b", 0.5, 0.2029, 0.648], ["H", "2b", 0.5, 0.4696, 0.1556], ["H", "4c", 0.2091, 0.3766, 0.4245]], "relaxed_in": "r²SCAN+rVV10", "starting_structure": "a calculated one from the Materials Project"}, "values": {"r²SCAN_gap_without_the_coupling_eV": 5.11, "r²SCAN_gap_with_the_coupling_eV": 5.1, "valence_top_at": "zone-boundary point k = (0, 0.5, 0)", "conduction_bottom_at": "Γ", "valence_spin_splitting_meV": 0, "valence_spin_splitting_coefficient_α_eV_Å": "under 0.05", "conduction_spin_splitting_meV": 0, "conduction_spin_splitting_coefficient_α_eV_Å": "under 0.05"}, "ground_state": {"method": "r²SCAN+rVV10", "program": "dft", "energy_above_hull_meV_per_atom": 0, "magnetic_order": "none"}, "notes_on_the_results": {"notes": ["Without the coupling, neither edge is a threefold level that lies clear of the other bands, so no split-off energy is given.", "Spins at the valence edge: the band's two branches lie within 1 meV of each other. Near the zone-boundary point k = (0, 0.5, 0) they have no splitting that is linear in k, or one with a coefficient under 0.05 eV Å. The fit gives about 0.029, which is too small to be resolved here.", "Spins at the conduction edge: the band's two branches lie within 1 meV of each other. Near Γ they have no splitting that is linear in k, or one with a coefficient under 0.05 eV Å. The fit gives about 0.006, which is too small to be resolved here.", "The remaining notes are on the crystal's structure and ground state.", "The crystal's relaxation began in space group P2_1 with 16 atoms in the primitive cell, and ended within 0.03 Å of the higher symmetry of space group Pmc2_1.", "Learned potentials relaxed some other structures of this formula and put them higher, and DFT didn't calculate them, so one may still be lower."]}, "run_times": {"this_property": ["r²SCAN single point, 2 runs (16 atoms): 12 s (60 k-points) and 36 s (240 k-points) on 4 vCPUs (Intel Xeon).", "r²SCAN single point with band energies (16 atoms, 60 k-points, bands at 145 k-points): 8 s on 16 vCPUs (Intel Xeon).", "r²SCAN single point with band energies (16 atoms, 60 k-points, bands at 10 k-points): 10 s on 4 vCPUs (Intel Xeon).", "r²SCAN+SOC single point with band energies (16 atoms, 60 k-points, with a search for the band edges over many further k-points): 28 s on 16 vCPUs (Intel Xeon).", "Together these used 13 vCPU-minutes."]}}